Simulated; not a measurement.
{"formula": "K2CrO4", "space_group": "Pnma", "property": "the electronic and static permittivities, Born charges and optical vibrations at Γ", "method": {"name": "the dielectric response, starting from the crystal as relaxed in PBE", "program": "our DFT code", "run_in": "PBE", "as_run": ["Our DFT code calculated the response to a field and the vibrations at Γ by perturbation theory in PBE, for the relaxed crystal."], "by_quantity": ["birefringence: PBE, of the electrons alone, at long wavelengths; in size", "refractive index: PBE, of the electrons alone, at long wavelengths"], "in_general": "Perturbation theory gives the electronic permittivity and, except in most magnets, the Born charges. Where it can't take the ground state's functional, another stands in. Harmonic vibrations give the ions' part. Against measurements, r²SCAN's electronic permittivity was typically 5% off (HSE06's 2%), at worst 31% high or 66% low, and the top frequency 3%. Across 120 crystals, r²SCAN's static permittivity was typically 4% off below 20, and 21% above. Our DFT code gives the electrons' response and force constants. A repeat uses VASP. Our own scripts take slopes where runs give only forces or Berry phases, impose symmetry and sum rules, find the modes, and apply Gonze and Lee's formulas."}, "notes": ["Our DFT code calculated the response to a field and the vibrations at Γ by perturbation theory in PBE, for the relaxed crystal."], "caution": "Some of these results are doubtful; see the notes after them.", "values": {"electronic_permittivity": 2.68, "static_permittivity": null, "refractive_index": 1.637, "birefringence": 0.015, "lowest_optical_vibration_at_Γ_in_cm⁻¹": -29, "highest_vibration_at_Γ_without_the_longitudinal_shift_in_cm⁻¹": 930, "highest_vibration_at_Γ_with_the_longitudinal_shift_in_cm⁻¹": 956}, "structure": {"cell": {"a": 7.767, "b": 6.064, "c": 10.562}, "sites": [["K", "4c", -0.0018, 0.25, 0.2004], ["K", "4c", 0.3316, 0.25, 0.9256], ["Cr", "4c", 0.2763, 0.25, 0.5842], ["O", "4c", 0.1834, 0.25, 0.4422], ["O", "4c", 0.4872, 0.25, 0.5687], ["O", "8d", 0.2147, 0.0267, 0.6625]], "relaxed_in": "PBE", "starting_structure": "a measured one from the Crystallography Open Database"}, "notes_on_the_results": {"notes": ["Electronic permittivity ε∞, with the ions held: 2.70 along a, 2.70 along b and 2.65 along c, with a mean of 2.68. Well below the gap and above the vibrations, the mean gives a refractive index of 1.637, and the birefringence is 0.015.", "Born charges in e, as means over directions: K1 +1.32, K2 +1.22 (principal values +1.08, +1.17 and +1.41), Cr +2.56, O1 −1.29 (principal values −2.45, −0.71 and −0.71), O2 −1.23 (principal values −2.55, −0.60 and −0.55), O3 −1.29 (principal values −2.54, −0.69 and −0.64).", "The static permittivity is too unsure to count as a result. A vibration at Γ is imaginary, at 29i cm⁻¹, so in PBE the crystal would distort, unless zero-point motion or heat holds it. The ions' response holds only at a minimum. Moving the atoms along the vibration at 29i cm⁻¹ would lower the space group to P2_12_12_1. As calculated, the static permittivity would be 6.16 along a, 15.5 along b and 11.2 along c, with a mean of 11.0.", "Optical vibrations at Γ, without the longitudinal shift, run from 29i to 930 cm⁻¹, and number 81. Other imaginary ones lie at 28i cm⁻¹. The lowest one's kinetic energy is 57% O, 33% K and 10% Cr, and the highest one's 69% O and 31% Cr. With the field that a long polar wave brings, the highest frequency in any direction is 956 cm⁻¹.", "By site, the lowest vibration's kinetic energy is 37% O2, 20% O3, 19% K2, 14% K1 and 10% Cr."], "on_the_method": {"caveats": ["The static permittivity is too unsure to count as a result. A vibration at Γ is imaginary, at 29i cm⁻¹, so in PBE the crystal would distort, unless zero-point motion or heat holds it.", "Other imaginary ones lie at 28i cm⁻¹."]}}, "run_times": {"this_calculation": ["Our DFT code, PBE DFPT Γ-point phonons, permittivity and Born charges with their ground state (28 atoms, 36 k-points, 144-point k-mesh for the field's response in a reduced basis): 7.7 min on 16 vCPUs (AMD EPYC)."]}}